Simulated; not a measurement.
{"formula": "BaZn2As2", "space_group": "Pnma", "property": "relaxed structure and ground state", "method": {"name": "MS2", "program": "VASP 6.6.1", "in_general": "The crystal is relaxed with density functional theory in VASP, a plane-wave PAW code, using MS2, a meta-GGA functional, with spin. DFT starts from a learned potential's guess (PET-MAD or PET-OMat) where that lies near the starting structure, and from the starting structure too where the guess goes far. A few collinear magnetic orders are tried wherever a moment survives, and the relaxation keeps the starting symmetry unless such an order lowers it. All this is at 0 K, for perfectly ordered crystals, without zero-point energy, spin–orbit coupling, a Hubbard U or long-range dispersion forces. VASP gives the energies, forces and stresses, and our own optimiser moves the atoms and the cell, with the stress corrected for the finite cutoff. In our tests, runs on one structure settled in states up to 0.17 eV per atom apart, and volumes were up to 8% too small."}, "values": {"volume_Å3_per_atom": 22.57, "density_g_per_cm3": 6.15, "formation_energy_eV_per_atom": -0.708, "band_gap_eV": 0.27, "least_direct_gap_eV": 0.27, "magnetic_order": "none"}, "structure": {"cell": {"a": 9.893, "b": 4.222, "c": 10.809}, "sites": [["Ba", "4c", 0.2464, 0.25, 0.326], ["Zn", "4c", 0.0493, 0.25, 0.6175], ["Zn", "4c", 0.0972, 0.25, 0.049], ["As", "4c", 0.3506, 0.25, 0.0395], ["As", "4c", 0.477, 0.25, 0.6604]], "relaxed_in": "MS2", "starting_structure": "a measured one from the Crystallography Open Database", "before_relaxation": {"space_group": "Pnma", "cell": {"a": 10.01, "b": 4.246, "c": 10.91}, "sites": [["Ba", "4c", 0.2465, 0.25, 0.3248], ["Zn", "4c", 0.0498, 0.25, 0.6154], ["Zn", "4c", 0.0964, 0.25, 0.05], ["As", "4c", 0.348, 0.25, 0.0386], ["As", "4c", 0.4792, 0.25, 0.6618]]}}, "measured": ["Measured at an unlisted temperature: a = 10.010 Å, b = 4.246 Å and c = 10.910 Å (Zeitschrift für Naturforschung B 33, 151, 1978; COD 7221354). The relaxed volume is 2.6% smaller. In the measured cell, the relaxed fractional coordinates put every atom within 0.03 Å of its measured place."], "notes_on_the_results": {"notes": ["Relaxed BaZn₂As₂: space group Pnma, 20 atoms in the primitive cell, 22.57 Å³ per atom, 6.15 g/cm³", "Neighbours: Ba has 7 As at 3.26 to 3.54 Å and 9 Zn at 3.34 to 3.72 Å [2 more As at 4.18 to 4.27 Å]. Zn1 has 4 As (2 at 2.48, 1 at 2.51 and 1 at 2.60 Å) [ZnAs₄, with angles of 95, 114, 116 and 117°]. Zn2 has 4 As (1 at 2.51, 2 at 2.54 and 1 at 2.56 Å) and 2 Zn at 3.05 Å [ZnAs₄ tetrahedron, angles 107 to 115°]. As1 has 4 Zn (2 at 2.48, 1 at 2.51 and 1 at 2.60 Å) and 3 Ba (1 at 3.26 and 2 at 3.27 Å). As2 has 4 Zn (1 at 2.51, 2 at 2.54 and 1 at 2.56 Å) and 4 Ba (2 at 3.46 and 2 at 3.54 Å).", "Formation energy: −0.708 eV per atom, from bcc Ba (space group Im-3m), hcp Zn (space group P6_3/mmc) and grey As (space group R-3m).", "Magnetism: no moments survive from a start with parallel spins.", "Band gap (MS2): 0.27 eV, direct, at Γ."]}, "run_times": {"this_calculation": ["VASP, MS2 single point (20 atoms, 12 k-points, spin-polarised, light settings): 18 min on 4 vCPUs (AMD EPYC).", "VASP, MS2 single point, 2 runs (20 atoms): 7.8 min (48 k-points) and 9.4 min (40 k-points) on 16 vCPUs (AMD EPYC).", "The learned potential PET-OMat, finite-difference Hessian to precondition DFT's relaxation (20 atoms): 8 s on 4 vCPUs (Intel Xeon).", "VASP, MS2 relaxation (20 atoms, 24 k-points, 4 steps): 19 min on 16 vCPUs (AMD EPYC).", "VASP, MS2 single point with band energies (20 atoms, 40 k-points, bands at 88 k-points): 36 min on 16 vCPUs (AMD EPYC).", "Together these used 20 vCPU-hours."]}}